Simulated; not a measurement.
{"formula": "Sc5NiCu4", "space_group": "P4/mmm", "property": "surface energy and work function", "of": {"face": "(0 0 1)", "terminations": ["Sc, with Ni at 1.54 Å beneath it as cut", "Cu, with Sc at 1.64 Å, Cu at 3.29 Å, Sc at 4.89 Å and Cu at 6.50 Å beneath it as cut"]}, "method": {"name": "r²SCAN on a slab", "program": "dft", "known_error": "In our r²SCAN tests, work functions were 0.2 eV too low on average and up to 0.7 (37 faces of 16 crystals), and five elements' mean surface energies within 21% of measurement; compounds' are untested."}, "notes": ["The slab has no spin, so any moment that Ni would take up at the face is left out.", "The surface stress is rough: in our test on one face of a metal, it went from 0.8 to 1.9 N/m with the mesh and the thickness.", "The cut breaks 38.7 Sc–Cu (2.80 Å), 9.7 Ni–Cu (3.16 Å) and 9.7 Sc–Sc (3.27 Å) bonds per nm², for the two new faces together.", "The slab's two sides differ, so its energy and stress are their means, and any pair of numbers is in the order of the terminations.", "The slab is bare and stoichiometric. A learned potential (PET-OMat) chose its cut and starting positions, from which r²SCAN relaxed it, with its middle held. A reconstruction may have been missed, and no other thickness was tried."], "structure": {"cell": {"a": 3.216, "c": 16.119}, "sites": [["Sc", "1a", 0, 0, 0], ["Sc", "2g", 0, 0, 0.202], ["Sc", "2g", 0, 0, 0.4047], ["Ni", "1d", 0.5, 0.5, 0.5], ["Cu", "2h", 0.5, 0.5, 0.0998], ["Cu", "2h", 0.5, 0.5, 0.3037]], "relaxed_in": "r²SCAN", "starting_structure": "a calculated one from the Open Quantum Materials Database", "slab": {"atoms": 10, "thickness_A": 16.1, "surface_cell": {"a": 3.22, "b": 3.22, "gamma": 90.0}}}, "values": {"mean_surface_energy_J_per_m2": 1.65, "work_function_eV": [3.43, 4.21], "mean_tensile_surface_stress_averaged_over_directions_N_per_m": 1.1, "outer_atoms_move_out_from_slab_middle_A": [{"Sc": -0.07}, {"Cu": -0.12}]}, "ground_state": {"method": "r²SCAN", "program": "dft", "energy_above_hull_meV_per_atom": 2, "magnetic_order": "none"}, "run_times": {"this_property": ["The learned potential PET-OMat, first guess at the structure, which DFT may not use (10 atoms): 17 s on 4 vCPUs (Intel Xeon).", "The learned potential PET-OMat, screening and relaxations of candidate slabs, 4 runs (at most 112 atoms): from 23 s (1 face) to 2.8 min (15 faces) on 16 vCPUs, summing to 4.2 min.", "r²SCAN relaxation in a fixed cell, 3 runs (cell with vacuum): from 24 s (10 atoms, 144 k-points, 4 steps) to 94 s (40 atoms, 36 k-points, 5 steps) on 16 vCPUs (Intel Xeon), summing to 2.8 min.", "r²SCAN single point, 5 runs: from 12 s (10 atoms, 1,445 k-points) to 1.9 min (40 atoms, 68 k-points, cell with vacuum) on 16 vCPUs (Intel Xeon), summing to 4.1 min.", "r²SCAN single point (10 atoms, 289 k-points, cell with vacuum): 33 s on 4 vCPUs (Intel Xeon).", "Together these used 3.0 vCPU-hours.", "These runs were for 3 cuts of its faces together."]}}